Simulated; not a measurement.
{"formula": "Cu6GaO8Br", "space_group": "Fm-3m", "property": "refractive index and optical absorption", "method": {"name": "r²SCAN by independent particles, moved to HSE06's gap, without excitons, local fields, phonons or spin–orbit coupling", "program": "dft", "known_error": "We have no test on magnets, and in our tests on 54 other crystals with direct gaps over 1.2 eV, it missed the refractive index measured below the gap by 3% on average."}, "notes": ["The onsets share the error of HSE06's gap. In our tests on nine magnetic oxides of copper, HSE06's gap was always wider than the measured one, by 1.4 eV on average.", "The remaining notes are on the crystal's structure and ground state.", "r²SCAN can choose the wrong magnetic order, or give one to a crystal that really has none."], "caution": "Some of these results are doubtful; see the notes after them.", "values": {"refractive_index_at_long_wavelengths": 4.57, "electronic_permittivity": 20.9, "refractive_index_at_589_nm": 2.5, "abbe_number": null, "onset_of_direct_absorption_at_1_per_μm_eV": 0.59, "onset_above_band_gap_eV": 0.02, "onset_of_direct_absorption_at_10_per_μm_eV": 0.64, "direct_absorption_at_589_nm_per_μm": 17, "efficiency_of_an_ideal_solar_cell_0.5_μm_thick_by_direct_absorption_percent": 17.3}, "structure": {"cell": {"a": 8.995}, "sites": [["Cu", "24d", 0, 0.25, 0.25], ["Ga", "4a", 0, 0, 0], ["Br", "4b", 0.5, 0.5, 0.5], ["O", "32f", 0.1388, 0.1388, 0.1388]], "relaxed_in": "r²SCAN", "starting_structure": "a guess, made by putting other elements into a structure that a learned potential had relaxed, and scaling its cell"}, "ground_state": {"method": "r²SCAN", "program": "dft", "energy_above_hull_meV_per_atom": 0, "magnetic_order": "antiferromagnetic", "kind_of_order_is_decided_in_this_method": false}, "notes_on_the_results": {"notes": ["Every transition is moved up by 0.43 eV, which makes the least direct gap 0.59 eV, as in HSE06. That is also its band gap, to within 0.02 eV.", "The transition across r²SCAN's least direct gap is weak: its Kane energy 2|p|²/m is 0.05 eV, as a mean over polarisations. No transition at that point up to 3.0 eV higher has a mean Kane energy of 1 eV. But absorption is strong just above that gap, so the transition across the least direct gap doesn't describe the edge.", "The polarisations' onsets lie close together: their spread, from where one reaches 1 per μm to where all do, is 0.03 eV.", "Up to 8 eV, the mean ε₂, smoothed by 0.1 eV, has peaks of 33 at 0.8 eV, 7.5 at 3.0 eV and 5.4 at 7.2 eV.", "Light of 589 nm lies above the direct gap, so the index there is the real part of a complex one, which we haven't tested and which can change fast with the wavelength. The mean index rises by 0.5491 from 656 to 486 nm, for an Abbe number of 2.8, which doesn't count, since the crystal absorbs at or near those wavelengths.", "Sunlight (AM1.5G) offers 64.0 mA/cm² above the band gap of 0.57 eV, of which a film 500 nm thick on a mirror, with no reflection at its front, absorbs 62.8. With only the radiative loss of a perfect absorber with that gap, a film's efficiency would be 17.3%. That is as uncertain as the absorption near the edge.", "The shift exceeds the gap that it corrects, so the strength of the absorption near the edge is uncertain. Where that absorption is strong, the index is uncertain too, even at long wavelengths. In a magnet one shift for all transitions is crude, and those within an ion's own shell, which colour many such crystals, are missing. Its magnetic order, with its orbitals, has less symmetry than the given structure, and so adds to any difference between polarisations. Domains, or warmth, would average that part out.", "The order of its spins splits polarisations that the given structure makes alike, so the spread of the onsets is unsure, and the birefringence may owe something to that order.", "The remaining notes are on the crystal's structure and ground state.", "In its magnetic order, a distortion strains the crystal by up to 1.3% and shifts atoms by up to 0.08 Å, which is averaged out in the structure that is given.", "Without a U, the gap in r²SCAN of a compound with moments on an open d shell can be several times too narrow."]}, "run_times": {"this_property": ["HSE06 single point with band energies, 4 runs (32 atoms, 24 k-points, spin-polarised): from 2.6 min (bands at 6 k-points) to 3.9 min (bands at 17 k-points) on 32 vCPUs (Intel Xeon), summing to 14 min.", "PBEsol+U single point, 2 runs (32 atoms, 9 k-points, spin-polarised): 24 to 27 s each on 4 vCPUs (Intel Xeon).", "PBEsol+U search for the lowest filling of the orbitals (32 atoms, 9 k-points, spin-polarised, light settings): 97 s on 4 vCPUs (Intel Xeon).", "r²SCAN single point with independent-particle optics (32 atoms, 256 k-points, 266 bands, k·p interpolation between the k-points, spin-polarised): 9.4 min on 16 vCPUs (Intel Xeon).", "r²SCAN single point with independent-particle optics (32 atoms, 256 k-points, 1 k-point for the optics, 37 empty bands, spin-polarised): 5.2 min on 16 vCPUs (Intel Xeon).", "Together these used 11 vCPU-hours."]}}